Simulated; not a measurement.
{"material": "Hf₅Ge₃ on Ga₂AsSb(001)", "family": "metallic compounds on III–V and II–VI semiconductors", "design": {"semiconductor": "Ga2AsSb", "face": "(001)", "contact": "Hf5Ge3"}, "name": "Hf₅Ge₃ on Ga₂AsSb(001)", "semiconductor": "Ga2AsSb", "semiconductor_face": "(001)", "contact": "Hf5Ge3", "contact_structure": "Mn₅Si₃ type", "contact_space_group": "P6_3/mcm", "spin": "none, so any magnetic order is left out", "terminating_element": null, "segregated_element": null, "method": "Periodic cells of alternating semiconductor and contact, each with two interfaces and its own orientation of the contact, which takes the strain. The learned potential PET-MAD chose each cell's endings and arrangement. Our DFT code then relaxed all but the semiconductor's middle in r²SCAN (PAW, 480 eV). A barrier joins r²SCAN's Fermi level to the bulk's HSE06 band edges through the electrostatic potential in that middle, with spin–orbit coupling in the valence edge. It and the interface energy are means of the cell's two interfaces. The interface energy is against the bulk semiconductor and the strained contact, whose strain energy is the learned potential's, at the chemical potentials given, which are in the middle of any range that is left free, and against the pure element for any added atoms. That with no reservoir has each cell at the potentials that favour it least, of those that the two crystals allow with the difference between the two mixed elements held as given. A relaxation has settled once its forces are under 0.12 eV/Å and the next step promises under 0.03 eV, or once they are under 0.35 eV/Å and two steps have gained under 0.03 eV.", "check_against_measurements": {"summary": "This method failed its comparison with measurements on such contacts. Against 47 published barriers of cleanly laid contacts on III–V crystals, nearly all pure metals and two on an antimony-covered face, it was 0.30 eV off (root mean square), and 0.19 eV too low on average. The difference between two contacts on one crystal was 0.22 eV off, which is worse than the 0.17 eV of predicting none, though the difference between two semiconductors under one metal did beat that. These compounds, the ordered alloys and interface energies are unchecked. So these values are this method's, and aren't known to be a real contact's.", "properties": {}}, "notes": ["arsenic's chemical potential is against its layers as r²SCAN relaxed them, which lie much further apart than in grey arsenic", "every interface is clean and at 0 K; the search lets the outer 3 to 4 Å of each crystal mix, which for a reactive metal can take up most or all of the contact, as that may be only 11 Å thick", "the search is short and can miss the lowest arrangement, and the barriers have no image lowering or band bending", "the k-mesh is shifted to leave out the zone's centre, so states at a band's very edge aren't sampled; a negative barrier means that the Fermi level lies in the band, and its size is rough", "VASP supplied the band edges' small steps from the k-mesh to the true extrema, and the spin–orbit shift", "the two mixed elements' chemical potentials differ as the energies of formation of GaAs and GaSb do, or as nearly as the contact allows", "Ga₂AsSb is an ordered crystal, which stands for the alloy with equal parts", "a parent compound's calculated gap is 0.2 to 0.4 eV too narrow, so this crystal's is probably narrower than the real alloy's"], "caution": "Some of these results are doubtful; see the notes after them.", "electron_barrier_eV": 0.24, "hole_barrier_eV": 0.18, "hse06_band_gap_eV": 0.41, "interface_energy_J_per_m2": 0.36, "interface_energy_with_no_reservoir_J_per_m2": 0.85, "values_are": "means over the cells", "cells_without_a_result": 0, "barrier_standard_error_eV": 0.1, "barrier_standard_error_is": "from the 0.14 eV by which such a contact's cells usually scatter", "chemical_potentials_against_the_elements_eV": {"Ga": -0.2, "As": -0.63, "Sb": -0.2, "Hf": -0.59, "Ge": -0.98}, "cells": [{"contact_face": "(10-11)", "contact_strains_percent": [5.0, -5.5], "area_angstrom2": 69.7, "formula": "As21Ga32Ge14Hf29Sb17", "electron_barrier_eV": 0.21, "hole_barrier_eV": 0.2, "interface_energy_J_per_m2": 0.36, "rough_electron_barriers_at_the_semiconductors_upper_and_lower_faces_from_the_field_in_its_middle_eV": [0.16, 0.27], "k_mesh": [4, 4, 1], "largest_force_eV_per_angstrom": 0.055, "relaxation_settled": true, "thickest_mixed_layer_angstrom": 1.1, "contact_atoms": 43, "contact_atoms_over_3.6_angstrom_from_the_semiconductors": 19, "structure_from_the_learned_potential": {"lattice_angstrom": [[-8.351, 0.0, 0.0], [-4.176, -8.351, 0.0], [3.031, 0.775, 37.06]], "species": ["Ge", "Hf", "Hf", "Hf", "Ge", "Hf", "As", "Hf", "Ge", "Hf", "Hf", "Hf", "As", "As", "As", "As", "Ga", "Ga", "Ga", "Ga", "Sb", "Sb", "Sb", "Sb", "Ga", "Ga", "Ga", "Ga", "As", "As", "As", "As", "Ga", "Ga", "Ga", "Ga", "Sb", "Sb", "Sb", "Sb", "Ga", "Ga", "Ga", "Ga", "As", "As", "As", "As", "Ga", "Ga", "Ga", "Ga", "Sb", "Sb", "Sb", "Sb", "Ga", "Ga", "Ga", "Ga", "As", "As", "As", "As", "Ga", "Ga", "Ga", "Ga", "Ga", "Sb", "Sb", "Sb", "Sb", "Ga", "Ga", "Ga", "Sb", "As", "Hf", "Hf", "As", "As", "As", "Hf", "Hf", "Hf", "Ge", "Hf", "Ge", "Hf", "Ge", "Hf", "Hf", "Ge", "Hf", "Hf", "Ge", "Hf", "Ge", "Hf", "Hf", "Ge", "Hf", "Ge", "Hf", "Hf", "Ge", "Hf", "Hf", "Ge", "Hf", "Hf", "Ge"], "cartesian_positions_angstrom": [[-7.046, -0.461, -16.837], [-8.744, -2.664, -16.884], [-5.554, -8.02, -16.305], [-3.525, -3.951, -16.272], [-6.144, -3.147, -15.81], [-4.492, -1.059, -15.326], [-7.757, -6.786, -15.239], [-10.681, -6.872, -15.044], [-2.043, -2.043, -14.613], [-8.837, -4.425, -14.566], [-5.498, -5.383, -14.272], [-7.635, -1.6, -14.101], [-4.594, -7.691, -13.796], [-2.975, -4.604, -13.569], [-5.511, -0.233, -13.02], [-7.055, -3.999, -12.692], [-2.237, -1.323, -12.096], [-10.348, -6.392, -11.933], [-6.226, -7.201, -11.743], [-6.33, -2.015, -11.419], [-4.137, -6.35, -10.313], [-8.273, -6.219, -10.317], [-4.047, -2.137, -10.247], [-8.608, -1.951, -10.209], [-4.202, 0.019, -8.708], [-8.366, -4.132, -8.714], [-4.143, -4.246, -8.7], [-4.169, -8.303, -8.575], [-10.429, -4.197, -7.287], [-6.258, -4.167, -7.334], [-10.422, -8.363, -7.265], [-2.118, 0.036, -7.276], [-10.433, -6.276, -5.903], [-6.273, -6.242, -5.914], [-6.257, -2.099, -5.915], [-2.093, -2.075, -5.921], [-8.351, -6.264, -4.326], [-4.176, -6.264, -4.326], [-4.176, -2.088, -4.326], [-8.351, -2.088, -4.326], [-8.351, -4.176, -2.748], [-4.176, -4.176, -2.748], [-4.176, 0.0, -2.748], [0.0, 0.0, -2.748], [-10.439, -4.176, -1.374], [-6.264, -4.176, -1.374], [-10.439, -8.351, -1.374], [-2.088, 0.0, -1.374], [-10.439, -6.264, 0.0], [-6.264, -6.264, 0.0], [-6.264, -2.088, 0.0], [-2.088, -2.088, 0.0], [-8.351, -6.264, 1.579], [-4.176, -6.264, 1.579], [-4.176, -2.088, 1.579], [-8.351, -2.088, 1.579], [-8.351, -4.176, 3.158], [-4.176, -4.176, 3.158], [-4.176, 0.0, 3.158], [0.0, 0.0, 3.158], [-10.439, -4.176, 4.531], [-6.264, -4.176, 4.531], [-10.439, -8.351, 4.531], [-2.088, 0.0, 4.531], [-10.522, -6.341, 6.008], [-6.204, -6.24, 5.987], [-6.235, -2.08, 5.851], [-2.056, -2.067, 5.811], [-9.098, -4.19, 8.652], [-4.122, -2.007, 7.389], [-8.341, -2.043, 7.395], [-8.352, -6.438, 7.591], [-4.211, -6.399, 7.767], [-3.349, -4.098, 8.778], [-5.239, -8.638, 9.117], [-7.867, -8.574, 9.306], [-6.794, -3.783, 10.194], [-3.918, -2.644, 10.807], [-9.859, -3.632, 11.274], [-8.188, -6.264, 10.941], [-10.821, -6.183, 11.192], [-8.457, -1.38, 11.593], [-5.726, -6.917, 11.778], [-4.549, -4.795, 12.256], [-2.722, -0.736, 12.098], [-5.908, -1.927, 12.494], [-7.444, -4.27, 12.918], [-11.893, -7.774, 13.21], [-9.02, -7.854, 13.257], [-9.893, -5.24, 13.62], [-3.126, -3.026, 13.77], [-8.915, -2.25, 14.289], [-6.747, -6.621, 14.357], [-4.059, -5.822, 14.979], [-5.692, -3.588, 14.928], [-3.746, -1.077, 15.404], [-6.66, -1.078, 15.332], [-9.87, -6.896, 15.796], [-8.233, -4.66, 15.832], [-2.511, -3.916, 16.48], [-4.704, -8.26, 16.503], [-7.35, -7.486, 17.131], [-5.728, -5.265, 17.195], [-4.758, -2.737, 17.552], [-7.666, -2.733, 17.565], [-9.883, -8.562, 17.96], [-11.534, -6.342, 18.003], [-8.897, -5.581, 18.66], [-2.504, -1.544, 18.602], [-8.237, -0.806, 19.299], [-5.697, -6.969, 19.38], [-3.759, -4.396, 19.702], [-6.665, -4.417, 19.771]]}, "structure_relaxed_in_r2scan": {"lattice_angstrom": [[-8.351, 0.0, 0.0], [-4.176, -8.351, 0.0], [3.061, 0.676, 37.098]], "species": ["Ge", "Hf", "Hf", "Hf", "Ge", "Hf", "As", "Hf", "Ge", "Hf", "Hf", "Hf", "As", "As", "As", "As", "Ga", "Ga", "Ga", "Ga", "Sb", "Sb", "Sb", "Sb", "Ga", "Ga", "Ga", "Ga", "As", "As", "As", "As", "Ga", "Ga", "Ga", "Ga", "Sb", "Sb", "Sb", "Sb", "Ga", "Ga", "Ga", "Ga", "As", "As", "As", "As", "Ga", "Ga", "Ga", "Ga", "Sb", "Sb", "Sb", "Sb", "Ga", "Ga", "Ga", "Ga", "As", "As", "As", "As", "Ga", "Ga", "Ga", "Ga", "Ga", "Sb", "Sb", "Sb", "Sb", "Ga", "Ga", "Ga", "Sb", "As", "Hf", "Hf", "As", "As", "As", "Hf", "Hf", "Hf", "Ge", "Hf", "Ge", "Hf", "Ge", "Hf", "Hf", "Ge", "Hf", "Hf", "Ge", "Hf", "Ge", "Hf", "Hf", "Ge", "Hf", "Ge", "Hf", "Hf", "Ge", "Hf", "Hf", "Ge", "Hf", "Hf", "Ge"], "cartesian_positions_angstrom": [[-7.08, -0.414, -16.87], [-8.769, -2.618, -16.88], [-5.567, -7.959, -16.306], [-3.563, -3.889, -16.322], [-6.163, -3.105, -15.836], [-4.478, -1.024, -15.328], [-7.783, -6.755, -15.286], [-10.697, -6.811, -15.076], [-2.048, -2.003, -14.622], [-8.871, -4.387, -14.599], [-5.544, -5.328, -14.333], [-7.63, -1.546, -14.151], [-4.636, -7.641, -13.777], [-3.032, -4.583, -13.59], [-5.513, -0.223, -13.043], [-7.104, -3.965, -12.723], [-2.195, -1.363, -12.048], [-10.356, -6.418, -11.954], [-6.145, -7.274, -11.606], [-6.36, -2.015, -11.441], [-4.072, -6.352, -10.259], [-8.271, -6.247, -10.348], [-4.064, -2.149, -10.272], [-8.617, -1.995, -10.18], [-4.203, 0.007, -8.717], [-8.345, -4.171, -8.716], [-4.135, -4.231, -8.687], [-4.161, -8.333, -8.548], [-10.416, -4.211, -7.289], [-6.252, -4.186, -7.328], [-10.41, -8.389, -7.251], [-2.126, 0.027, -7.273], [-10.432, -6.288, -5.902], [-6.273, -6.254, -5.908], [-6.256, -2.122, -5.905], [-2.089, -2.087, -5.922], [-8.351, -6.264, -4.326], [-4.176, -6.264, -4.326], [-4.176, -2.088, -4.326], [-8.351, -2.088, -4.326], [-8.351, -4.176, -2.748], [-4.176, -4.176, -2.748], [-4.176, 0.0, -2.748], [0.0, 0.0, -2.748], [-10.439, -4.176, -1.374], [-6.264, -4.176, -1.374], [-10.439, -8.351, -1.374], [-2.088, 0.0, -1.374], [-10.439, -6.264, 0.0], [-6.264, -6.264, 0.0], [-6.264, -2.088, 0.0], [-2.088, -2.088, 0.0], [-8.351, -6.264, 1.579], [-4.176, -6.264, 1.579], [-4.176, -2.088, 1.579], [-8.351, -2.088, 1.579], [-8.351, -4.176, 3.158], [-4.176, -4.176, 3.158], [-4.176, 0.0, 3.158], [0.0, 0.0, 3.158], [-10.439, -4.176, 4.531], [-6.264, -4.176, 4.531], [-10.439, -8.351, 4.531], [-2.088, 0.0, 4.531], [-10.492, -6.33, 5.975], [-6.211, -6.217, 5.976], [-6.249, -2.081, 5.862], [-2.073, -2.062, 5.826], [-9.145, -4.19, 8.69], [-4.147, -1.965, 7.416], [-8.346, -2.049, 7.412], [-8.341, -6.392, 7.562], [-4.17, -6.334, 7.687], [-3.366, -4.054, 8.801], [-5.323, -8.496, 8.85], [-7.827, -8.506, 9.31], [-6.83, -3.811, 10.255], [-3.96, -2.678, 10.855], [-9.906, -3.635, 11.327], [-8.15, -6.297, 11.022], [-10.787, -6.212, 11.194], [-8.487, -1.434, 11.678], [-5.71, -7.008, 11.797], [-4.531, -4.863, 12.277], [-2.763, -0.799, 12.194], [-5.912, -1.962, 12.591], [-7.435, -4.309, 12.979], [-11.867, -7.836, 13.246], [-9.021, -7.885, 13.324], [-9.884, -5.28, 13.655], [-3.155, -3.089, 13.825], [-8.944, -2.309, 14.379], [-6.735, -6.67, 14.384], [-4.061, -5.863, 15.011], [-5.699, -3.632, 14.984], [-3.762, -1.143, 15.47], [-6.68, -1.109, 15.37], [-9.9, -6.928, 15.834], [-8.226, -4.729, 15.883], [-2.506, -3.969, 16.534], [-4.725, -8.294, 16.542], [-7.368, -7.511, 17.144], [-5.716, -5.312, 17.223], [-4.761, -2.79, 17.607], [-7.646, -2.78, 17.591], [-9.871, -8.611, 17.994], [-11.552, -6.409, 18.057], [-8.905, -5.634, 18.691], [-2.505, -1.585, 18.63], [-8.222, -0.834, 19.326], [-5.725, -7.028, 19.4], [-3.808, -4.435, 19.723], [-6.683, -4.485, 19.792]]}}, {"contact_face": "(11-21)", "contact_strains_percent": [-3.1, -4.2], "area_angstrom2": 87.2, "formula": "As25Ga40Ge18Hf37Sb20", "electron_barrier_eV": 0.26, "hole_barrier_eV": 0.15, "interface_energy_J_per_m2": 0.36, "rough_electron_barriers_at_the_semiconductors_upper_and_lower_faces_from_the_field_in_its_middle_eV": [0.32, 0.2], "k_mesh": [4, 4, 1], "largest_force_eV_per_angstrom": 0.081, "relaxation_settled": true, "thickest_mixed_layer_angstrom": 0.4, "contact_atoms": 55, "contact_atoms_over_3.6_angstrom_from_the_semiconductors": 30, "structure_from_the_learned_potential": {"lattice_angstrom": [[4.176, 8.351, 0.0], [-8.351, 4.176, 0.0], [-2.537, -1.012, 36.476]], "species": ["Ge", "Ge", "Ge", "Hf", "Hf", "Ge", "Ge", "Ge", "Hf", "Hf", "Hf", "Hf", "Hf", "As", "Hf", "Hf", "As", "As", "As", "As", "Ga", "Ga", "Ga", "Ga", "Ga", "Sb", "Sb", "Sb", "Sb", "Sb", "Ga", "Ga", "Ga", "Ga", "Ga", "As", "As", "As", "As", "As", "Ga", "Ga", "Ga", "Ga", "Ga", "Sb", "Sb", "Sb", "Sb", "Sb", "Ga", "Ga", "Ga", "Ga", "Ga", "As", "As", "As", "As", "As", "Ga", "Ga", "Ga", "Ga", "Ga", "Sb", "Sb", "Sb", "Sb", "Sb", "Ga", "Ga", "Ga", "Ga", "Ga", "As", "As", "As", "As", "As", "Ga", "Ga", "Ga", "Ga", "Ga", "Sb", "Sb", "Sb", "Sb", "Sb", "Ga", "Ga", "Ga", "Ga", "Ga", "As", "As", "As", "As", "Hf", "As", "Hf", "Hf", "Hf", "Hf", "Hf", "Hf", "Hf", "Ge", "Ge", "Ge", "Hf", "Hf", "Ge", "Ge", "Ge", "Hf", "Hf", "Hf", "Hf", "Hf", "Hf", "Hf", "Hf", "Ge", "Ge", "Ge", "Hf", "Hf", "Ge", "Ge", "Ge", "Hf", "Hf", "Hf", "Hf", "Hf", "Hf", "Hf", "Hf"], "cartesian_positions_angstrom": [[-6.02, 4.725, -16.656], [1.468, 7.214, -16.594], [-3.455, 9.44, -16.387], [-4.834, 7.087, -16.226], [-0.906, 8.428, -16.213], [-2.276, 6.133, -16.184], [-3.919, 2.647, -15.946], [1.051, 4.324, -15.914], [-1.42, 3.461, -16.009], [-2.07, 10.964, -14.656], [-5.44, 9.859, -14.564], [-7.285, 6.064, -14.464], [1.673, 9.09, -14.414], [-4.341, 12.169, -14.239], [-3.642, 4.882, -14.284], [-0.365, 6.046, -14.2], [-4.93, 7.394, -13.53], [-0.98, 8.661, -13.502], [-1.372, 3.207, -13.368], [-5.588, 4.217, -12.677], [1.837, 7.036, -12.174], [-2.276, 6.25, -12.1], [-2.021, 10.314, -11.705], [-2.12, 1.437, -11.679], [-6.228, 6.323, -11.605], [-4.364, 10.435, -10.49], [-0.095, 6.316, -10.416], [-0.047, 2.048, -10.166], [0.044, 10.445, -10.128], [-4.073, 6.331, -10.124], [-0.021, 4.249, -8.727], [-4.119, 12.417, -8.702], [-4.208, 8.473, -8.671], [-0.041, 8.314, -8.654], [-4.137, 4.205, -8.591], [-6.252, 4.158, -7.275], [2.058, 4.201, -7.313], [2.101, 8.304, -7.327], [-2.053, 4.194, -7.258], [-2.116, 8.389, -7.28], [-2.08, 10.448, -5.89], [-6.271, 6.275, -5.923], [2.086, 6.265, -5.908], [-2.08, 2.057, -5.926], [-2.094, 6.292, -5.903], [-4.176, 2.088, -4.326], [-4.176, 6.264, -4.326], [-4.176, 10.439, -4.326], [0.0, 2.088, -4.326], [0.0, 6.264, -4.326], [-4.176, 4.176, -2.748], [-4.176, 8.351, -2.748], [0.0, 0.0, -2.748], [0.0, 4.176, -2.748], [0.0, 8.351, -2.748], [-6.264, 4.176, -1.374], [2.088, 4.176, -1.374], [2.088, 8.351, -1.374], [-2.088, 4.176, -1.374], [-2.088, 8.351, -1.374], [-2.088, 10.439, 0.0], [-6.264, 6.264, 0.0], [2.088, 6.264, 0.0], [-2.088, 2.088, 0.0], [-2.088, 6.264, 0.0], [-4.176, 2.088, 1.579], [-4.176, 6.264, 1.579], [-4.176, 10.439, 1.579], [0.0, 2.088, 1.579], [0.0, 6.264, 1.579], [-4.176, 4.176, 3.158], [-4.176, 8.351, 3.158], [0.0, 0.0, 3.158], [0.0, 4.176, 3.158], [0.0, 8.351, 3.158], [-6.264, 4.176, 4.531], [2.088, 4.176, 4.531], [2.088, 8.351, 4.531], [-2.088, 4.176, 4.531], [-2.088, 8.351, 4.531], [-2.118, 10.432, 5.991], [-6.35, 6.266, 5.804], [2.158, 6.262, 5.895], [-2.161, 2.118, 5.975], [-2.024, 6.245, 5.91], [-4.273, 6.15, 7.293], [-0.0, 2.038, 7.447], [-4.193, 10.53, 7.64], [0.11, 6.243, 7.534], [-4.225, 2.194, 7.713], [-3.972, 8.207, 8.9], [0.398, 4.048, 9.109], [-5.079, 4.468, 9.158], [0.294, 8.315, 9.229], [-7.985, 4.327, 9.247], [-1.974, 6.992, 9.716], [-5.585, 7.193, 10.643], [-1.575, 3.28, 10.741], [-2.307, 10.063, 10.85], [-4.006, 2.429, 10.956], [1.611, 6.602, 11.31], [-6.511, 4.406, 11.535], [-3.034, 5.503, 11.584], [2.722, 8.938, 11.709], [-4.572, 9.52, 11.966], [-0.673, 7.825, 11.858], [0.59, 4.3, 11.895], [-5.42, 6.819, 13.327], [0.413, 1.861, 13.235], [-2.961, 7.693, 13.297], [-4.534, 4.133, 13.392], [-1.964, 3.288, 13.51], [-1.899, 10.275, 13.548], [0.706, 9.389, 13.532], [-4.229, 11.544, 13.876], [-0.867, 5.698, 13.865], [1.575, 6.699, 14.332], [-1.276, 1.144, 15.201], [0.832, 3.63, 15.233], [-4.348, 8.866, 15.263], [-1.148, 8.144, 15.219], [-3.314, 5.667, 15.288], [-6.432, 4.642, 15.276], [-4.009, 2.578, 15.908], [-2.351, 10.334, 16.397], [-1.633, 3.605, 16.383], [1.056, 8.282, 16.767], [3.656, 7.474, 16.87], [-0.555, 6.069, 16.868], [2.041, 5.279, 16.988], [0.583, 1.567, 17.353], [-2.9, 7.362, 17.354], [-5.414, 6.79, 17.815], [-4.062, 9.581, 18.527], [-6.09, 3.641, 18.458], [-2.959, 4.684, 18.44], [0.16, 4.039, 18.54], [-1.89, 1.567, 18.524], [-0.916, 8.834, 18.516], [1.493, 6.917, 19.372]]}, "structure_relaxed_in_r2scan": {"lattice_angstrom": [[4.176, 8.351, 0.0], [-8.351, 4.176, 0.0], [-2.532, -1.038, 36.462]], "species": ["Ge", "Ge", "Ge", "Hf", "Hf", "Ge", "Ge", "Ge", "Hf", "Hf", "Hf", "Hf", "Hf", "As", "Hf", "Hf", "As", "As", "As", "As", "Ga", "Ga", "Ga", "Ga", "Ga", "Sb", "Sb", "Sb", "Sb", "Sb", "Ga", "Ga", "Ga", "Ga", "Ga", "As", "As", "As", "As", "As", "Ga", "Ga", "Ga", "Ga", "Ga", "Sb", "Sb", "Sb", "Sb", "Sb", "Ga", "Ga", "Ga", "Ga", "Ga", "As", "As", "As", "As", "As", "Ga", "Ga", "Ga", "Ga", "Ga", "Sb", "Sb", "Sb", "Sb", "Sb", "Ga", "Ga", "Ga", "Ga", "Ga", "As", "As", "As", "As", "As", "Ga", "Ga", "Ga", "Ga", "Ga", "Sb", "Sb", "Sb", "Sb", "Sb", "Ga", "Ga", "Ga", "Ga", "Ga", "As", "As", "As", "As", "Hf", "As", "Hf", "Hf", "Hf", "Hf", "Hf", "Hf", "Hf", "Ge", "Ge", "Ge", "Hf", "Hf", "Ge", "Ge", "Ge", "Hf", "Hf", "Hf", "Hf", "Hf", "Hf", "Hf", "Hf", "Ge", "Ge", "Ge", "Hf", "Hf", "Ge", "Ge", "Ge", "Hf", "Hf", "Hf", "Hf", "Hf", "Hf", "Hf", "Hf"], "cartesian_positions_angstrom": [[-6.015, 4.729, -16.667], [1.485, 7.213, -16.603], [-3.438, 9.427, -16.378], [-4.836, 7.094, -16.239], [-0.88, 8.437, -16.225], [-2.291, 6.186, -16.143], [-3.904, 2.659, -15.926], [1.048, 4.321, -15.894], [-1.436, 3.531, -15.989], [-2.063, 10.924, -14.623], [-5.389, 9.83, -14.559], [-7.257, 6.048, -14.45], [1.693, 9.074, -14.416], [-4.327, 12.158, -14.155], [-3.63, 4.855, -14.263], [-0.352, 6.047, -14.198], [-4.893, 7.359, -13.552], [-0.925, 8.65, -13.525], [-1.355, 3.192, -13.367], [-5.558, 4.202, -12.641], [1.866, 7.057, -12.158], [-2.268, 6.166, -12.053], [-2.051, 10.297, -11.728], [-2.115, 1.404, -11.656], [-6.269, 6.306, -11.629], [-4.376, 10.451, -10.468], [-0.077, 6.313, -10.424], [-0.067, 2.053, -10.137], [0.025, 10.449, -10.145], [-4.109, 6.324, -10.133], [-0.022, 4.25, -8.718], [-4.117, 12.431, -8.675], [-4.218, 8.467, -8.67], [-0.063, 8.318, -8.658], [-4.14, 4.204, -8.587], [-6.246, 4.153, -7.26], [2.054, 4.204, -7.304], [2.088, 8.304, -7.324], [-2.056, 4.198, -7.258], [-2.128, 8.39, -7.275], [-2.078, 10.442, -5.883], [-6.272, 6.274, -5.92], [2.084, 6.268, -5.904], [-2.08, 2.056, -5.926], [-2.098, 6.292, -5.901], [-4.176, 2.088, -4.326], [-4.176, 6.264, -4.326], [-4.176, 10.439, -4.326], [0.0, 2.088, -4.326], [0.0, 6.264, -4.326], [-4.176, 4.176, -2.748], [-4.176, 8.351, -2.748], [0.0, 0.0, -2.748], [0.0, 4.176, -2.748], [0.0, 8.351, -2.748], [-6.264, 4.176, -1.374], [2.088, 4.176, -1.374], [2.088, 8.351, -1.374], [-2.088, 4.176, -1.374], [-2.088, 8.351, -1.374], [-2.088, 10.439, 0.0], [-6.264, 6.264, 0.0], [2.088, 6.264, 0.0], [-2.088, 2.088, 0.0], [-2.088, 6.264, 0.0], [-4.176, 2.088, 1.579], [-4.176, 6.264, 1.579], [-4.176, 10.439, 1.579], [0.0, 2.088, 1.579], [0.0, 6.264, 1.579], [-4.176, 4.176, 3.158], [-4.176, 8.351, 3.158], [0.0, 0.0, 3.158], [0.0, 4.176, 3.158], [0.0, 8.351, 3.158], [-6.264, 4.176, 4.531], [2.088, 4.176, 4.531], [2.088, 8.351, 4.531], [-2.088, 4.176, 4.531], [-2.088, 8.351, 4.531], [-2.129, 10.428, 5.98], [-6.349, 6.268, 5.808], [2.132, 6.266, 5.889], [-2.147, 2.122, 5.974], [-2.041, 6.24, 5.912], [-4.27, 6.153, 7.3], [0.002, 2.079, 7.47], [-4.212, 10.553, 7.602], [0.093, 6.266, 7.542], [-4.23, 2.214, 7.666], [-4.041, 8.235, 8.867], [0.412, 4.101, 9.111], [-5.041, 4.434, 9.144], [0.221, 8.378, 9.204], [-7.964, 4.316, 9.224], [-2.019, 7.055, 9.724], [-5.575, 7.21, 10.66], [-1.58, 3.28, 10.739], [-2.293, 10.093, 10.836], [-4.002, 2.416, 10.993], [1.633, 6.574, 11.35], [-6.479, 4.472, 11.51], [-2.987, 5.531, 11.616], [2.728, 8.934, 11.699], [-4.53, 9.508, 11.975], [-0.641, 7.797, 11.869], [0.574, 4.288, 11.905], [-5.406, 6.795, 13.316], [0.421, 1.855, 13.23], [-2.951, 7.687, 13.308], [-4.544, 4.148, 13.406], [-1.972, 3.286, 13.507], [-1.889, 10.28, 13.537], [0.713, 9.375, 13.558], [-4.225, 11.549, 13.878], [-0.867, 5.702, 13.875], [1.6, 6.649, 14.332], [-1.278, 1.134, 15.199], [0.829, 3.622, 15.241], [-4.336, 8.858, 15.271], [-1.125, 8.134, 15.212], [-3.311, 5.665, 15.282], [-6.434, 4.634, 15.284], [-4.002, 2.563, 15.947], [-2.341, 10.32, 16.408], [-1.633, 3.598, 16.391], [1.068, 8.254, 16.793], [3.66, 7.461, 16.859], [-0.539, 6.06, 16.862], [2.047, 5.267, 16.984], [0.579, 1.574, 17.338], [-2.899, 7.372, 17.335], [-5.397, 6.747, 17.826], [-4.055, 9.569, 18.546], [-6.077, 3.638, 18.461], [-2.971, 4.687, 18.441], [0.171, 4.031, 18.545], [-1.89, 1.569, 18.495], [-0.913, 8.82, 18.511], [1.5, 6.911, 19.42]]}}], "notes_on_the_results": {"notes": ["in cells 1 and 2 the two interfaces together are rich in the semiconductor's anions, as the search could choose among a face's endings and add atoms; a real contact with fewer to draw on could have another barrier", "at electron barriers under 0.19 eV the Fermi level is inside r²SCAN's own conduction band, whose electrons may hold the barrier up", "the search could add or remove atoms at the chemical potentials given, as if from a reservoir, and the interface energy includes what that gained; had the two crystals been their only source, with pure elements left over or the alloy's proportions shifted, the same cells would give 0.85 J/m², or less if those elements reacted in turn", "along (001) this ordered alloy is a stack of pure planes, and the search tried only three of each face's four endings, so which parent compound's layer meets the contact, and a surplus of up to a plane, may come from that limit or from only a slight preference"]}, "run_times": ["structure search with the learned potential PET-MAD, 2 runs (113 to 140 atoms): 651 to 1,033 s each on 16 vCPUs (AMD EPYC).", "r²SCAN relaxation in our DFT code, 2 runs (113 to 140 atoms): 253 to 275 s each on 16 vCPUs (AMD EPYC).", "r²SCAN single point in our DFT code (113 atoms): 1,011 s on 16 vCPUs (AMD EPYC).", "r²SCAN single point in our DFT code (140 atoms): 275 s on 60 vCPUs (Intel Xeon)."]}